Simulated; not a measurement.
{"formula": "Rb2LiNiF6", "space_group": "I4/mmm", "property": "refractive index and optical absorption", "method": {"name": "r²SCAN+U by independent particles, moved to HSE06's gap, without excitons, local fields, phonons or spin–orbit coupling", "program": "dft", "known_error": "We have no test on magnets, and in our tests on 54 other crystals with direct gaps over 1.2 eV, it missed the refractive index measured below the gap by 3% on average."}, "notes": ["The onsets share the error of HSE06's gap. In our tests on 44 magnetic insulators of 3d metals, HSE06 missed the measured gap, mostly an edge of absorption, by 0.7 eV on average, and was usually too wide.", "Coordinates of k are in the reciprocal axes of the conventional cell.", "The remaining notes are on the crystal's structure and ground state.", "In our tests on five chlorides and bromides, the gap in r²SCAN with a U was up to 1.5 eV too narrow. We have tested no fluoride, whose gap may be several eV too narrow.", "r²SCAN+U can choose the wrong magnetic order, or give one to a crystal that really has none.", "With a U, an order of the d orbitals can distort a crystal far more than it really does."], "caution": "Some of these results are doubtful; see the notes after them.", "structure": {"cell": {"a": 5.834, "c": 7.954}, "sites": [["Rb", "4d", 0, 0.5, 0.25], ["Li", "2a", 0, 0, 0], ["Ni", "2b", 0, 0, 0.5], ["F", "4e", 0, 0, 0.2427], ["F", "8h", 0.2786, 0.2786, 0]], "relaxed_in": "r²SCAN+U (U = 2.4 eV on Ni)", "starting_structure": "a calculated one from the Materials Project"}, "values": {"refractive_index_at_long_wavelengths": 1.57, "electronic_permittivity": 2.46, "refractive_index_at_589_nm": 1.6, "refractive_index_at_589_nm_by_polarisation": {"across c": 1.63, "along c": 1.52}, "birefringence_at_long_wavelengths": 0.097, "birefringence_at_589_nm": 0.112, "abbe_number": 23, "onset_of_direct_absorption_at_1_per_μm_eV": 3.29, "onset_above_band_gap_eV": 0.23, "onset_of_direct_absorption_at_10_per_μm_eV": 3.35, "direct_absorption_at_589_nm_per_μm": 0, "efficiency_of_an_ideal_solar_cell_0.5_μm_thick_by_direct_absorption_percent": 1.6}, "ground_state": {"method": "r²SCAN+U", "program": "dft", "energy_above_hull_meV_per_atom": 21, "magnetic_order": "ferromagnetic"}, "notes_on_the_results": {"notes": ["Every transition is moved up by 1.87 eV, which makes the least direct gap 3.29 eV, as in HSE06. The band gap in HSE06 is 3.06 eV, and without phonons nothing is absorbed between the two.", "The transition across r²SCAN+U's least direct gap, at a point near k = (0.19, 0.19, 0), is weak: its Kane energy 2|p|²/m is 0.03 eV, as a mean over polarisations (0.04 across c and 0.00 along c). No transition at that point up to 3.0 eV higher has a mean Kane energy of 1 eV. But absorption is strong just above that gap, so the transition across the least direct gap doesn't describe the edge.", "The polarisations' onsets lie close together: their spread, from where one reaches 1 per μm to where all do, is 0.01 eV.", "Up to 10 eV, the mean ε₂, smoothed by 0.1 eV, has 6 peaks, of which the lowest in energy and the most prominent are 0.55 at 3.4 eV, 0.87 at 4.3 eV, 3.2 at 6.7 eV and 2.0 at 8.4 eV.", "Sunlight (AM1.5G) offers 1.5 mA/cm² above the band gap of 3.06 eV, of which a film 500 nm thick on a mirror, with no reflection at its front, absorbs 0.6 by direct transitions. With only the radiative loss of a perfect absorber with that gap, a film's efficiency would be 1.6%. That is as uncertain as the absorption near the edge.", "The shift exceeds the gap that it corrects, so the strength of the absorption near the edge is uncertain. Where that absorption is strong, the index is uncertain too, even at long wavelengths. In a magnet one shift for all transitions is crude, and those within an ion's own shell, which colour many such crystals, are missing.", "The remaining notes are on the crystal's structure and ground state.", "The crystal's relaxation began in space group Fm-3m with 10 atoms in the primitive cell, and didn't keep that symmetry."]}, "run_times": {"this_property": ["HSE06 single point with band energies (10 atoms, 75 k-points, bands at 4 k-points, spin-polarised): 36 s on 16 vCPUs (Intel Xeon).", "r²SCAN+U single point with independent-particle optics (10 atoms, 8×8×8 k-mesh, 76 bands, k·p interpolation between the k-points, spin-polarised): 53 s on 4 vCPUs (Intel Xeon).", "r²SCAN+U single point with independent-particle optics (10 atoms, 8×8×8 k-mesh, 1 k-point for the optics, 19 empty bands, spin-polarised): 44 s on 4 vCPUs (Intel Xeon).", "Together these used 16 vCPU-minutes."]}}